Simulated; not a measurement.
{"material": "amorphous Si₀.₆Hf₀.₄O₂ on Ga₂AsP", "family": "amorphous insulators on silicon, germanium and other cubic channels", "design": {"channel": "Ga2AsP", "host": "Si", "guest": "Hf", "share": 0.4, "nitrogen": 0}, "what": "one periodic stack of amorphous Si₀.₆Hf₀.₄O₂ and Ga₂AsP(001), with two interfaces", "formula": "Ga48Hf18As20O102P20Si27", "method": "A stack is periodic, with two abrupt interfaces on Ga₂AsP(001), and has no native oxide, interlayer, hydrogen or fixed charge. Both of the channel's faces end in Ga. The insulator has just enough extra anions to take the electrons of the faces' cut bonds. The channel is an unstrained, ordered cell of eight atoms, and not a random alloy. The insulator was melted and quenched between the faces by the learned potential PET-MAD, with every mass set to 25 u, under restraints that keep the channel whole, its back bonds free of anions, the anions apart and the film unpolarised. Then r²SCAN relaxed it for up to about eight steps at one k-point, with the channel's inner planes held, and lined up the two sides by the potentials at their atoms. The insulator's edges are medians over 6 cells of the glass alone, which PET-MAD quenched and r²SCAN relaxed. They are from PBE0 with 1/ε∞ of exact exchange, in one snapshot of PET-MAD's zero-point and 300 K vibrations. The channel's edges are HSE06's at r²SCAN's lattice, with the valence edge raised as spin–orbit coupling raises r²SCAN's. The code is our DFT code, but for the channel's lattice and spin–orbit shift and the glass's ε∞, which are VASP's.", "check_against_measurements": {"summary": "This method failed its check, against internal photoemission from one group on 12 channels and photoemission from seven groups on silicon. Between channels, a change in the insulator's conduction edge over the channel's valence edge was 0.68 eV off (root mean square), where 0.5 was allowed and predicting no change gives 0.70. A change of insulator was 0.69 eV off for electrons, against 0.64, and 0.87 for holes, against 0.92. Without silica, both were about twice as far off as predicting no change. Against internal photoemission, the conduction edges of insulators other than silica lay 0.5 eV too low on silicon, on average, and 0.5 eV too high on germanium. Barriers for holes were 0.7 eV too high on average, and Al₂O₃'s and HfO₂'s on silicon 0.9 to 2.3 eV too high. Nine of the alloy channels weren't compared, SiGe among them. The channel's gap, which the barrier for electrons subtracts, is unchecked, as are the density, the permittivity and the bonds.", "properties": {}}, "caveats": ["The potential feels no long-range field, and it sets where the ions near the interface end up, and so the interface's dipole. Melting eight pairs again in r²SCAN moved their mean barriers by up to 0.7 eV, and the standard errors leave that out.", "A stack has a gap if r²SCAN gives it over 0.3 eV at its one k-point. The others are averaged in, and the mean is unsound if they are the majority.", "By our own rule, a cell is partly crystallised if its cations' strongest Bragg peak is over half a perfect crystal's. Glassy ones have 0.15 to 0.4 of it, and some lie between.", "The hybrid's gaps of these glasses can miss those of real films by about 2 eV either way. Silica's is 9.9 eV against a measured 8.9 (Afanas'ev and Stesmans, 2000)."], "this_stack": {"electron_barrier_ev": 3.617, "hole_barrier_ev": 2.548, "r2scan_gap_at_one_k_point_ev": 1.916}, "mean_of_all_stacks": {"electron_barrier_ev": 2.679, "hole_barrier_ev": 3.487, "percent_with_a_gap": 100.0}, "partly_crystallised": false, "strongest_bragg_peak_of_the_cations": 0.188, "mean_atom_of_the_channel_faces": {"bonds_to_insulator_anions": 1.938, "bonds_to_insulator_cations": 0.062, "bonds_along_the_face": 0.0, "share_with_under_four_bonds": 0.062}, "largest_force_left_ev_angstrom": 0.081, "quench_ps": 13.8, "structure_from_learned_potential": {"lattice_angstrom": [[11.115, 0.0, 0.0], [0.0, 11.115, 0.0], [0.0, 0.0, 32.595]], "sites_fractional": [["Ga", 0.0056, 0.0182, 0.4241], ["Ga", 0.2148, 0.2485, 0.4253], ["Ga", 0.9983, 0.5066, 0.4224], ["Ga", 0.2536, 0.7784, 0.425], ["Ga", 0.4897, 0.9807, 0.4306], ["Ga", 0.7907, 0.2708, 0.4231], ["Ga", 0.4962, 0.5073, 0.4302], ["Ga", 0.7616, 0.7554, 0.418], ["P", 0.1272, 0.3874, 0.3803], ["As", 0.373, 0.128, 0.39], ["P", 0.1222, 0.8861, 0.3829], ["As", 0.3718, 0.6317, 0.3856], ["P", 0.6309, 0.3812, 0.3897], ["As", 0.8756, 0.1256, 0.3776], ["P", 0.6238, 0.878, 0.3847], ["As", 0.879, 0.6267, 0.3773], ["Ga", 0.0086, 0.2552, 0.3392], ["Ga", 0.25, 0.0074, 0.3415], ["Ga", 0.0109, 0.757, 0.339], ["Ga", 0.2519, 0.5067, 0.3402], ["Ga", 0.5062, 0.2523, 0.3449], ["Ga", 0.7426, 1.0, 0.3395], ["Ga", 0.5037, 0.7492, 0.3414], ["Ga", 0.7408, 0.4971, 0.3402], ["P", 0.125, 0.125, 0.2984], ["As", 0.375, 0.375, 0.2984], ["P", 0.125, 0.625, 0.2984], ["As", 0.375, 0.875, 0.2984], ["P", 0.625, 0.125, 0.2984], ["As", 0.875, 0.375, 0.2984], ["P", 0.625, 0.625, 0.2984], ["As", 0.875, 0.875, 0.2984], ["Ga", 0.0044, 0.0, 0.2558], ["Ga", 0.2456, 0.25, 0.2558], ["Ga", 0.0044, 0.5, 0.2558], ["Ga", 0.2456, 0.75, 0.2558], ["Ga", 0.5044, 0.0, 0.2558], ["Ga", 0.7456, 0.25, 0.2558], ["Ga", 0.5044, 0.5, 0.2558], ["Ga", 0.7456, 0.75, 0.2558], ["P", 0.125, 0.375, 0.2131], ["As", 0.375, 0.125, 0.2131], ["P", 0.125, 0.875, 0.2131], ["As", 0.375, 0.625, 0.2131], ["P", 0.625, 0.375, 0.2131], ["As", 0.875, 0.125, 0.2131], ["P", 0.625, 0.875, 0.2131], ["As", 0.875, 0.625, 0.2131], ["Ga", 0.0044, 0.25, 0.1705], ["Ga", 0.2456, 0.0, 0.1705], ["Ga", 0.0044, 0.75, 0.1705], ["Ga", 0.2456, 0.5, 0.1705], ["Ga", 0.5044, 0.25, 0.1705], ["Ga", 0.7456, 0.0, 0.1705], ["Ga", 0.5044, 0.75, 0.1705], ["Ga", 0.7456, 0.5, 0.1705], ["P", 0.125, 0.125, 0.1279], ["As", 0.375, 0.375, 0.1279], ["P", 0.125, 0.625, 0.1279], ["As", 0.375, 0.875, 0.1279], ["P", 0.625, 0.125, 0.1279], ["As", 0.875, 0.375, 0.1279], ["P", 0.625, 0.625, 0.1279], ["As", 0.875, 0.875, 0.1279], ["Ga", 0.0108, 0.9928, 0.084], ["Ga", 0.2423, 0.2502, 0.0842], ["Ga", 0.0098, 0.4961, 0.0831], ["Ga", 0.2514, 0.7384, 0.0863], ["Ga", 0.507, 0.0029, 0.086], ["Ga", 0.7487, 0.2435, 0.0844], ["Ga", 0.5107, 0.4927, 0.0846], ["Ga", 0.7459, 0.7486, 0.0869], ["P", 0.1262, 0.3663, 0.0358], ["As", 0.3697, 0.1192, 0.044], ["P", 0.1217, 0.8446, 0.0442], ["As", 0.3805, 0.6129, 0.0423], ["P", 0.6188, 0.3556, 0.0391], ["As", 0.8839, 0.1242, 0.0415], ["P", 0.6333, 0.8787, 0.0446], ["As", 0.8669, 0.6185, 0.0439], ["Ga", 0.9778, 0.2626, 0.9914], ["Ga", 0.2506, 0.9701, 0.0089], ["Ga", 0.984, 0.7344, 0.9957], ["Ga", 0.2726, 0.4721, 0.9963], ["Ga", 0.488, 0.2289, 0.9947], ["Ga", 0.7831, 0.9691, 0.0021], ["Ga", 0.4883, 0.7713, 0.0082], ["Ga", 0.7542, 0.4748, 0.0034], ["Si", 0.8611, 0.0724, 0.4981], ["O", 0.576, 0.9388, 0.904], ["O", 0.1927, 0.5721, 0.8597], ["Hf", 0.2722, 0.2839, 0.7482], ["O", 0.28, 0.0516, 0.6196], ["O", 0.5686, 0.3399, 0.9172], ["O", 0.5796, 0.0334, 0.4731], ["O", 0.769, 0.0371, 0.535], ["O", 0.306, 0.4946, 0.6116], ["O", 0.3336, 0.4797, 0.5245], ["Si", 0.2945, 0.092, 0.8571], ["O", 0.6199, 0.533, 0.7392], ["Si", 0.1944, 0.5258, 0.7023], ["Si", 0.3339, 0.7653, 0.6866], ["Si", 0.3461, 0.1217, 0.5329], ["O", 0.7854, 0.684, 0.8067], ["Hf", 0.71, 0.4365, 0.7011], ["O", 0.7288, 0.1389, 0.6209], ["O", 0.1014, 0.8372, 0.9194], ["O", 0.0127, 0.5782, 0.8083], ["Si", 0.6559, 0.2879, 0.8816], ["O", 0.0169, 0.3079, 0.8315], ["O", 0.1864, 0.7834, 0.8035], ["O", 0.0841, 0.4095, 0.5893], ["O", 0.3879, 0.8636, 0.4528], ["O", 0.355, 0.7789, 0.5334], ["O", 0.2074, 0.2034, 0.869], ["O", 0.3405, 0.748, 0.901], ["O", 0.1867, 0.3311, 0.4787], ["O", 0.7429, 0.7616, 0.6166], ["O", 0.3462, 0.3957, 0.8894], ["O", 0.7596, 0.0226, 0.9503], ["O", 0.2316, 0.6632, 0.694], ["O", 0.9195, 0.3684, 0.4417], ["Si", 0.5168, 0.209, 0.8084], ["Hf", 0.1836, 0.6749, 0.9108], ["O", 0.8689, 0.3012, 0.5845], ["O", 0.5627, 0.7481, 0.9585], ["O", 0.7936, 0.3412, 0.8883], ["O", 0.8214, 0.1975, 0.4746], ["O", 0.3219, 0.0151, 0.8979], ["O", 0.9995, 0.9139, 0.8184], ["O", 0.312, 0.8195, 0.6403], ["O", 0.882, 0.9507, 0.6104], ["O", 0.1682, 0.6601, 0.5786], ["O", 0.2372, 0.1827, 0.5584], ["Hf", 0.5313, 0.684, 0.7498], ["O", 0.7206, 0.6002, 0.5311], ["O", 0.7223, 0.5575, 0.9523], ["O", 0.6633, 0.2699, 0.6885], ["Si", 0.7311, 0.1534, 0.6694], ["Hf", 0.1841, 0.3805, 0.8612], ["O", 0.9688, 0.0486, 0.8823], ["Hf", 0.5978, 0.9789, 0.5281], ["O", 0.6275, 0.6633, 0.887], ["O", 0.9697, 0.1346, 0.5258], ["O", 0.8347, 0.2093, 0.7556], ["Si", 0.3029, 0.8615, 0.4981], ["Si", 0.9239, 0.253, 0.7185], ["O", 0.0345, 0.3932, 0.9034], ["Hf", 0.0218, 0.9827, 0.9397], ["O", 0.4599, 0.7043, 0.6941], ["Si", 0.8614, 0.8292, 0.6359], ["Si", 0.1351, 0.917, 0.8002], ["O", 0.4848, 0.5421, 0.9375], ["O", 0.8859, 0.3977, 0.7181], ["O", 0.5187, 0.6194, 0.5831], ["Si", 0.3275, 0.3691, 0.4938], ["O", 0.8817, 0.1783, 0.6787], ["Hf", 0.9436, 0.2372, 0.8816], ["Si", 0.4412, 0.4087, 0.9251], ["O", 0.0596, 0.2683, 0.738], ["O", 0.2045, 0.3947, 0.7988], ["O", 0.3871, 0.3994, 0.4495], ["O", 0.1195, 0.475, 0.6637], ["O", 0.9631, 0.4258, 0.5233], ["Hf", 0.9096, 0.6174, 0.5169], ["O", 0.1864, 0.802, 0.4755], ["Si", 0.1893, 0.4197, 0.624], ["Hf", 0.0068, 0.2807, 0.489], ["O", 0.2942, 0.4202, 0.712], ["O", 0.4666, 0.0681, 0.5543], ["O", 0.8689, 0.5823, 0.8719], ["Si", 0.767, 0.1031, 0.78], ["O", 0.1314, 0.8875, 0.5928], ["O", 0.2218, 0.0118, 0.8238], ["O", 0.7016, 0.5097, 0.6479], ["Si", 0.6374, 0.0547, 0.9263], ["O", 0.0552, 0.1401, 0.609], ["O", 0.5464, 0.7769, 0.8045], ["Si", 0.0647, 0.757, 0.5862], ["O", 0.979, 0.7431, 0.6271], ["Hf", 0.2097, 0.6118, 0.7957], ["O", 0.7914, 0.8997, 0.8588], ["Hf", 0.6748, 0.7721, 0.8422], ["O", 0.5397, 0.1129, 0.9584], ["Si", 0.9462, 0.4164, 0.575], ["O", 0.2315, 0.2818, 0.633], ["O", 0.5622, 0.6129, 0.4669], ["O", 0.2928, 0.0068, 0.5067], ["O", 0.6858, 0.0329, 0.6926], ["Si", 0.2158, 0.986, 0.717], ["O", 0.4244, 0.1333, 0.8378], ["O", 0.9968, 0.6347, 0.9494], ["Hf", 0.9993, 0.4119, 0.7784], ["O", 0.4324, 0.2712, 0.7744], ["Hf", 0.4144, 0.8887, 0.9232], ["O", 0.6023, 0.8056, 0.5175], ["O", 0.6251, 0.1273, 0.7884], ["O", 0.1448, 0.9592, 0.674], ["O", 0.5923, 0.3049, 0.8377], ["Hf", 0.8876, 0.1184, 0.5915], ["O", 0.8428, 0.8574, 0.6847], ["O", 0.8435, 0.1056, 0.8237], ["O", 0.9817, 0.1833, 0.942], ["O", 0.0835, 0.1543, 0.4452], ["O", 0.1536, 0.0409, 0.972], ["O", 0.3688, 0.618, 0.7738], ["O", 0.3747, 0.8793, 0.984], ["Hf", 0.6896, 0.6057, 0.598], ["O", 0.1129, 0.5352, 0.744], ["O", 0.7768, 0.7161, 0.4717], ["O", 0.2688, 0.1211, 0.7228], ["O", 0.903, 0.9706, 0.4661], ["O", 0.792, 0.974, 0.7588], ["Si", 0.2146, 0.9265, 0.6312], ["O", 0.677, 0.1464, 0.8901], ["O", 0.6485, 0.8105, 0.7283], ["O", 0.1203, 0.9631, 0.7537], ["Hf", 0.9002, 0.5045, 0.9237], ["O", 0.2288, 0.5616, 0.9534], ["O", 0.8355, 0.4512, 0.8], ["Si", 0.8988, 0.9816, 0.8441], ["Si", 0.1962, 0.1653, 0.6064], ["O", 0.0093, 0.5979, 0.4672], ["Si", 0.7394, 0.9121, 0.7155], ["O", 0.318, 0.8796, 0.7184], ["O", 0.8782, 0.5445, 0.5798], ["Si", 0.6498, 0.6827, 0.4976], ["O", 0.3885, 0.353, 0.9698], ["O", 0.9771, 0.7537, 0.5452], ["O", 0.9176, 0.8819, 0.9801], ["Si", 0.8707, 0.5771, 0.822], ["Hf", 0.3435, 0.6124, 0.5671], ["O", 0.3865, 0.2379, 0.505], ["Si", 0.6011, 0.6282, 0.9333], ["O", 0.8762, 0.3911, 0.9761]]}, "structure_after_r2scan": {"lattice_angstrom": [[11.115, 0.0, 0.0], [0.0, 11.115, 0.0], [0.0, 0.0, 32.595]], "sites_fractional": [["Ga", 0.0067, 0.0194, 0.4249], ["Ga", 0.2154, 0.2497, 0.4259], ["Ga", 0.9981, 0.508, 0.4229], ["Ga", 0.254, 0.7802, 0.4258], ["Ga", 0.4901, 0.9812, 0.4314], ["Ga", 0.7896, 0.2725, 0.4238], ["Ga", 0.4981, 0.509, 0.4303], ["Ga", 0.7631, 0.7602, 0.4198], ["P", 0.127, 0.3877, 0.3807], ["As", 0.3724, 0.1285, 0.3908], ["P", 0.1228, 0.8865, 0.3833], ["As", 0.371, 0.6324, 0.3862], ["P", 0.6307, 0.3817, 0.3896], ["As", 0.8751, 0.1267, 0.3784], ["P", 0.6235, 0.879, 0.385], ["As", 0.8774, 0.6291, 0.3783], ["Ga", 0.0085, 0.2551, 0.3397], ["Ga", 0.2503, 0.0078, 0.3419], ["Ga", 0.0107, 0.7568, 0.3395], ["Ga", 0.2519, 0.5068, 0.3405], ["Ga", 0.5059, 0.2519, 0.3452], ["Ga", 0.7433, 0.0005, 0.3398], ["Ga", 0.5036, 0.7488, 0.3418], ["Ga", 0.7416, 0.4982, 0.3406], ["P", 0.125, 0.125, 0.2984], ["As", 0.375, 0.375, 0.2984], ["P", 0.125, 0.625, 0.2984], ["As", 0.375, 0.875, 0.2984], ["P", 0.625, 0.125, 0.2984], ["As", 0.875, 0.375, 0.2984], ["P", 0.625, 0.625, 0.2984], ["As", 0.875, 0.875, 0.2984], ["Ga", 0.0044, 0.0, 0.2558], ["Ga", 0.2456, 0.25, 0.2558], ["Ga", 0.0044, 0.5, 0.2558], ["Ga", 0.2456, 0.75, 0.2558], ["Ga", 0.5044, 0.0, 0.2558], ["Ga", 0.7456, 0.25, 0.2558], ["Ga", 0.5044, 0.5, 0.2558], ["Ga", 0.7456, 0.75, 0.2558], ["P", 0.125, 0.375, 0.2131], ["As", 0.375, 0.125, 0.2131], ["P", 0.125, 0.875, 0.2131], ["As", 0.375, 0.625, 0.2131], ["P", 0.625, 0.375, 0.2131], ["As", 0.875, 0.125, 0.2131], ["P", 0.625, 0.875, 0.2131], ["As", 0.875, 0.625, 0.2131], ["Ga", 0.0044, 0.25, 0.1705], ["Ga", 0.2456, 0.0, 0.1705], ["Ga", 0.0044, 0.75, 0.1705], ["Ga", 0.2456, 0.5, 0.1705], ["Ga", 0.5044, 0.25, 0.1705], ["Ga", 0.7456, 0.0, 0.1705], ["Ga", 0.5044, 0.75, 0.1705], ["Ga", 0.7456, 0.5, 0.1705], ["P", 0.125, 0.125, 0.1279], ["As", 0.375, 0.375, 0.1279], ["P", 0.125, 0.625, 0.1279], ["As", 0.375, 0.875, 0.1279], ["P", 0.625, 0.125, 0.1279], ["As", 0.875, 0.375, 0.1279], ["P", 0.625, 0.625, 0.1279], ["As", 0.875, 0.875, 0.1279], ["Ga", 0.0092, 0.9946, 0.0842], ["Ga", 0.2418, 0.2508, 0.0845], ["Ga", 0.0083, 0.4981, 0.0831], ["Ga", 0.2507, 0.7384, 0.0862], ["Ga", 0.5074, 0.003, 0.0864], ["Ga", 0.7467, 0.2448, 0.0842], ["Ga", 0.5101, 0.4927, 0.0844], ["Ga", 0.7456, 0.7484, 0.0869], ["P", 0.1238, 0.3672, 0.0371], ["As", 0.3703, 0.1194, 0.045], ["P", 0.1195, 0.8465, 0.0447], ["As", 0.3795, 0.614, 0.0423], ["P", 0.615, 0.3535, 0.0387], ["As", 0.8814, 0.1247, 0.0419], ["P", 0.6315, 0.8785, 0.0453], ["As", 0.8672, 0.6216, 0.0436], ["Ga", 0.9755, 0.2646, 0.9926], ["Ga", 0.2488, 0.9735, 0.01], ["Ga", 0.9842, 0.7411, 0.9952], ["Ga", 0.2704, 0.4716, 0.9979], ["Ga", 0.482, 0.2239, 0.9927], ["Ga", 0.7784, 0.9709, 0.0024], ["Ga", 0.485, 0.7741, 0.0084], ["Ga", 0.751, 0.4764, 0.0047], ["Si", 0.8611, 0.0737, 0.4985], ["O", 0.5704, 0.9339, 0.9006], ["O", 0.1865, 0.5764, 0.8617], ["Hf", 0.2634, 0.2868, 0.751], ["O", 0.2799, 0.0553, 0.6213], ["O", 0.5633, 0.3391, 0.9196], ["O", 0.5805, 0.0347, 0.4738], ["O", 0.7695, 0.0396, 0.5357], ["O", 0.3061, 0.4973, 0.6133], ["O", 0.3355, 0.4796, 0.5254], ["Si", 0.2926, 0.0929, 0.8568], ["O", 0.6219, 0.5421, 0.7409], ["Si", 0.1936, 0.5296, 0.7045], ["Si", 0.3329, 0.7715, 0.6894], ["Si", 0.3468, 0.1236, 0.5334], ["O", 0.7754, 0.6963, 0.8124], ["Hf", 0.7113, 0.4449, 0.7029], ["O", 0.7359, 0.1473, 0.6235], ["O", 0.1062, 0.8401, 0.9259], ["O", 0.006, 0.5925, 0.8091], ["Si", 0.6497, 0.2895, 0.8833], ["O", 0.0115, 0.3163, 0.8338], ["O", 0.186, 0.7899, 0.8054], ["O", 0.0842, 0.4145, 0.5908], ["O", 0.3878, 0.8644, 0.4533], ["O", 0.3561, 0.7783, 0.5337], ["O", 0.2121, 0.2091, 0.8686], ["O", 0.3387, 0.7454, 0.9042], ["O", 0.1865, 0.3349, 0.4785], ["O", 0.7451, 0.7632, 0.618], ["O", 0.3425, 0.4043, 0.8916], ["O", 0.744, 0.0215, 0.9514], ["O", 0.2342, 0.6654, 0.6955], ["O", 0.918, 0.3699, 0.4419], ["Si", 0.5133, 0.2089, 0.8107], ["Hf", 0.1799, 0.6754, 0.9134], ["O", 0.8711, 0.3028, 0.5831], ["O", 0.5622, 0.7519, 0.9593], ["O", 0.7873, 0.342, 0.8899], ["O", 0.8215, 0.1992, 0.4752], ["O", 0.3093, 0.0095, 0.897], ["O", 0.9975, 0.9172, 0.8202], ["O", 0.3121, 0.8245, 0.6428], ["O", 0.8817, 0.9537, 0.6113], ["O", 0.1699, 0.6627, 0.5796], ["O", 0.24, 0.1857, 0.5596], ["Hf", 0.5333, 0.6932, 0.7534], ["O", 0.7209, 0.6024, 0.5315], ["O", 0.7204, 0.5603, 0.9538], ["O", 0.6682, 0.2764, 0.6916], ["Si", 0.7357, 0.1597, 0.6721], ["Hf", 0.1802, 0.3852, 0.8635], ["O", 0.9753, 0.0519, 0.8839], ["Hf", 0.5987, 0.981, 0.5288], ["O", 0.6215, 0.6603, 0.8882], ["O", 0.9714, 0.1352, 0.5253], ["O", 0.8369, 0.2186, 0.7606], ["Si", 0.3031, 0.8624, 0.4989], ["Si", 0.9238, 0.2597, 0.7226], ["O", 0.0309, 0.3924, 0.9062], ["Hf", 0.0248, 0.9892, 0.9418], ["O", 0.4606, 0.7154, 0.6981], ["Si", 0.8628, 0.8326, 0.6373], ["Si", 0.1314, 0.9215, 0.8004], ["O", 0.4836, 0.5422, 0.9422], ["O", 0.8861, 0.4044, 0.7212], ["O", 0.5202, 0.6201, 0.584], ["Si", 0.3276, 0.3707, 0.4939], ["O", 0.8848, 0.1818, 0.6834], ["Hf", 0.938, 0.2399, 0.8826], ["Si", 0.4373, 0.4116, 0.9273], ["O", 0.0594, 0.2765, 0.7419], ["O", 0.1991, 0.4033, 0.8012], ["O", 0.3887, 0.4026, 0.45], ["O", 0.1196, 0.4789, 0.6655], ["O", 0.9675, 0.4291, 0.5234], ["Hf", 0.9116, 0.6214, 0.5174], ["O", 0.1859, 0.8053, 0.476], ["Si", 0.1885, 0.4235, 0.6257], ["Hf", 0.0058, 0.2828, 0.4891], ["O", 0.2905, 0.4223, 0.715], ["O", 0.4684, 0.072, 0.5546], ["O", 0.8708, 0.5868, 0.8745], ["Si", 0.7677, 0.1092, 0.7829], ["O", 0.1337, 0.8902, 0.5936], ["O", 0.2183, 0.0217, 0.8215], ["O", 0.7056, 0.5135, 0.649], ["Si", 0.6272, 0.051, 0.9247], ["O", 0.0553, 0.143, 0.6091], ["O", 0.5422, 0.7895, 0.8078], ["Si", 0.0666, 0.7598, 0.5874], ["O", 0.981, 0.7472, 0.6284], ["Hf", 0.2089, 0.6176, 0.7978], ["O", 0.7951, 0.9026, 0.8642], ["Hf", 0.6639, 0.7859, 0.8479], ["O", 0.5205, 0.1038, 0.955], ["Si", 0.9479, 0.4193, 0.5749], ["O", 0.2297, 0.285, 0.6344], ["O", 0.5705, 0.6169, 0.4649], ["O", 0.2933, 0.0076, 0.5079], ["O", 0.6885, 0.0381, 0.6943], ["Si", 0.2074, 0.9901, 0.718], ["O", 0.4281, 0.1267, 0.8406], ["O", 0.9958, 0.6372, 0.9505], ["Hf", 0.9941, 0.4239, 0.7811], ["O", 0.4229, 0.2681, 0.7779], ["Hf", 0.4083, 0.8904, 0.9237], ["O", 0.6025, 0.808, 0.5175], ["O", 0.6253, 0.1328, 0.7905], ["O", 0.1401, 0.9625, 0.6744], ["O", 0.5844, 0.3087, 0.8397], ["Hf", 0.8883, 0.1203, 0.5913], ["O", 0.8436, 0.8609, 0.6862], ["O", 0.8411, 0.108, 0.8275], ["O", 0.9729, 0.1841, 0.9436], ["O", 0.0849, 0.1557, 0.4455], ["O", 0.1523, 0.0535, 0.9751], ["O", 0.3685, 0.626, 0.7766], ["O", 0.3705, 0.881, 0.9847], ["Hf", 0.6918, 0.6079, 0.5987], ["O", 0.1115, 0.5431, 0.7459], ["O", 0.7813, 0.7217, 0.4734], ["O", 0.2577, 0.1256, 0.7245], ["O", 0.9012, 0.9718, 0.4662], ["O", 0.796, 0.9829, 0.7605], ["Si", 0.2143, 0.9299, 0.6326], ["O", 0.6694, 0.1469, 0.8904], ["O", 0.6521, 0.8178, 0.7317], ["O", 0.1099, 0.9631, 0.7537], ["Hf", 0.8976, 0.5068, 0.9257], ["O", 0.2252, 0.5607, 0.9552], ["O", 0.8304, 0.4636, 0.8025], ["Si", 0.8996, 0.9839, 0.8472], ["Si", 0.1966, 0.1685, 0.6074], ["O", 0.0103, 0.5999, 0.4676], ["Si", 0.7427, 0.9184, 0.7175], ["O", 0.3111, 0.8857, 0.7206], ["O", 0.8786, 0.5466, 0.58], ["Si", 0.6526, 0.6856, 0.498], ["O", 0.3828, 0.3519, 0.9711], ["O", 0.9791, 0.7563, 0.5463], ["O", 0.9155, 0.889, 0.9808], ["Si", 0.865, 0.5899, 0.8246], ["Hf", 0.3448, 0.6122, 0.5682], ["O", 0.3845, 0.2377, 0.5041], ["Si", 0.5982, 0.6293, 0.9349], ["O", 0.8741, 0.3931, 0.9782]]}, "definitions": "The barrier for holes is the channel's valence edge less the insulator's, and that for electrons is the insulator's conduction edge less the channel's. By our own rule, the glass's valence edge passes over one filled level for every 20 anions, which in oxides usually puts it 0.2 to 0.7 eV under the highest, and with nitrogen can put it further. Its conduction edge passes over up to as many empty levels that are spread over fewer than ten atoms.", "run_times": ["r²SCAN and HSE06 on the channel's crystal in our DFT code (8 atoms): 49 s on 16 vCPUs (AMD EPYC).", "melt, quench and vibrations of the glass with PET-MAD, 6 runs (105 atoms): 2,410 to 2,754 s each on 4 vCPUs (AMD EPYC).", "r²SCAN relaxation of the glass in our DFT code, 6 runs (105 atoms): 123 to 707 s each on 16 vCPUs (AMD EPYC, Intel Xeon).", "levels of the glass in our DFT code, once with HSE06 and twice with dielectric-dependent PBE0, 6 runs (105 atoms): 325 to 522 s each on 16 vCPUs (AMD EPYC).", "melt and quench of the insulator on the channel with PET-MAD, 10 runs (235 atoms): 543 to 1,776 s each on 16 vCPUs (AMD EPYC, Intel Xeon).", "r²SCAN relaxation of the stack in our DFT code, 10 runs (235 atoms): 222 to 761 s each on 16 vCPUs (AMD EPYC, Intel Xeon)."]}